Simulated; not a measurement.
{"formula": "CsReO2Cl4", "space_group": "P2_1/c", "property": "effective masses", "method": {"name": "r²SCAN without spin–orbit coupling or phonons, as the bare bands' conductivity masses, averaged over each edge's carriers at 300 K", "program": "The DFT code and BoltzTraP2 26.3.1"}, "notes": ["A carrier's mass is the harmonic mean over directions.", "The distance to the next band is the least at one k-point, among the states within 0.1 eV of the edge.", "A density-of-states mass gives the effective density of states at 300 K, and can lie under the conductivity mass where a band isn't parabolic.", "Spin–orbit coupling on its heavy atoms can change the masses markedly.", "Values are capped at 50 mₑ. A heavier mass is only rough, and the interpolation's noise can make it far too light.", "Coordinates of k are in the reciprocal axes of the conventional cell.", "The remaining notes are on the crystal's structure and ground state.", "The gap of a halide in r²SCAN is typically 25 to 35% too narrow, by our tests."], "caution": "Some of these results are doubtful; see the notes after them.", "structure": {"cell": {"a": 6.742, "b": 10.519, "c": 11.924, "beta": 90.5}, "sites": [["Cs", "4e", 0.1854, 0.1132, 0.1501], ["Re", "4e", 0.3169, 0.6898, 0.053], ["O", "4e", 0.2749, 0.5704, 0.145], ["O", "4e", 0.4659, 0.1497, 0.5079], ["Cl", "4e", 0.0013, 0.7108, 0.6184], ["Cl", "4e", 0.1201, 0.6049, 0.9122], ["Cl", "4e", 0.3153, 0.6145, 0.4347], ["Cl", "4e", 0.4676, 0.6802, 0.6864]], "relaxed_in": "r²SCAN", "starting_structure": "a measured one from the Crystallography Open Database"}, "values": {"electron_mass_mₑ": 27, "electron_masses_by_direction_mₑ": {"along a": 15, "along b": 25, "along c": "over 50"}, "electron_density_of_states_mass_mₑ": 20, "effective_density_of_conduction_states_at_300_K_per_cm3": 2.3e+21, "conduction_bottom_at": "zone-boundary point k = (0, 0.5, 0)", "distance_to_the_next_conduction_band_eV": 0.0, "hole_mass_mₑ": 12, "hole_masses_by_direction_mₑ": {"at 16° from a": 6.9, "along b": 18, "at 16° from the normal to the ab plane": 20}, "hole_density_of_states_mass_mₑ": 11, "effective_density_of_valence_states_at_300_K_per_cm3": 8.7e+20, "valence_top_at": "Γ", "distance_to_the_next_valence_band_eV": 0.0}, "ground_state": {"method": "r²SCAN", "program": "dft", "energy_above_hull_meV_per_atom": 0, "magnetic_order": "none"}, "notes_on_the_results": {"notes": ["The conduction band comes within 0.02 eV of its bottom at Γ too.", "Electrons, whose edge lies at the zone-boundary point k = (0, 0.5, 0): 14.8 mₑ along a, 24.6 along b and 230 along c, with a harmonic mean of 26.6. Their band comes within 0.02 eV of that edge at Γ, where the gap counts as direct. Their density-of-states mass, with all bands and valleys, is 20.4 mₑ. Two bands meet at the edge.", "The interpolation failed our checks on a uniform k-mesh of 72 points, so these masses are from one of 168, with any finer points near the band edges.", "The remaining notes are on the crystal's structure and ground state.", "Its volume ends 6% larger than in the measured structure from which it began, which is beyond the usual error."], "on_the_method": {"known_error": "We have no test on bands as narrow as its electrons' and holes', whose masses depend strongly on the functional, and whose real carriers often hop as small polarons."}}, "run_times": {"this_property": ["r²SCAN single point with band energies, 11 runs (32 atoms, 12 k-points): from 16 s (bands at 25 k-points) to 2.0 min (bands at 379 k-points) on 16 vCPUs (AMD EPYC), summing to 14 min.", "r²SCAN single point with band energies, 2 runs (32 atoms, 12 k-points, bands at 1 k-point): 20 to 22 s each on 4 vCPUs (AMD EPYC).", "BoltzTraP2, band interpolation and Boltzmann transport, 2 runs (32 atoms, 19 bands): 7 s (161 irreducible k-points) and 13 s (1,158 irreducible k-points) on 4 vCPUs (AMD EPYC).", "Together these used 3.8 vCPU-hours."]}}